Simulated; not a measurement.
{"formula": "Ag2B2SeS3", "space_group": "C2", "property": "vacancy", "of": {"defect": "Se vacancy", "ends_as": "Ag on Se's site beside a vacancy of Ag", "charge": 0}, "method": {"name": "r²SCAN supercell, relaxed in a fixed cell", "program": "dft", "known_error": "In 25 pure metals the vacancy's energy was 0.3 eV from the measured one on average and up to 1.1 eV off, and five vacancies other than O's in compounds with a gap were 0.2 to 1.1 eV too low; no alloy or metallic compound was checked, and of magnetic compounds only two oxides, whose O vacancies were 0.3 and 0.9 eV too high."}, "notes": ["It is in a supercell of 64 atoms that repeats every 10.9 Å.", "In the compound the chemical potential of Se is at most its element's, and wherever it is lower, the vacancy costs less by as much.", "Only the neutral defect was calculated, though in a crystal with a gap a charged one may cost less.", "The remaining notes are on the crystal's structure and ground state.", "r²SCAN puts Cu's and Ag's filled d levels too high, so such a compound's gap is typically 0.6 to 1.1 eV too narrow, and can close."], "values": {"formation_energy_with_its_atom_put_in_its_element_eV": 2.07, "the_same_with_no_atom_moved_eV": 3.97, "element_as": "trigonal Se (space group P3_121)", "change_of_net_moment_muB": 0.0}, "structure": {"cell": {"a": 10.075, "b": 5.472, "c": 5.699, "beta": 121.21}, "sites": [["Ag", "4c", 0.1391, 0, 0.8991], ["B", "4c", 0.1289, 0.463, 0.3893], ["Se", "2a", 0, 0.6348, 0], ["S", "2b", 0, 0.296, 0.5], ["S", "4c", 0.2593, 0.2235, 0.3529]], "relaxed_in": "r²SCAN", "starting_structure": "a guess, made by putting other elements into a known structure and scaling its cell"}, "ground_state": {"method": "r²SCAN", "program": "dft", "energy_above_hull_meV_per_atom": 83, "magnetic_order": "none"}, "notes_on_the_results": {"notes": ["Relaxing moves the nearest atoms: 2 B by 0.12 Å outwards on average. One Ag atom moves into the empty site and leaves its own, so the defect is an antisite beside a vacancy of Ag. The distances that shorten by 0.4 Å or more, to under 3.6 Å, are 1 Ag–Ag from 3.54 to 2.80 Å, 1 Ag–B from 4.09 to 2.31 Å, 1 Ag–B from 3.75 to 2.32 Å, 1 Ag–S from 4.79 to 3.21 Å, 1 Ag–S from 3.78 to 3.23 Å, 1 Ag–S from 4.12 to 3.30 Å and 2 more, which may include new bonds.", "The crystal's gap in r²SCAN is 2.17 eV, and the vacancy leaves 2.0 empty states in it, about 1.4 eV above the valence band. Its filled levels lie in the valence band or near it, so any electrons that it frees lie that low, which doesn't rule out a deep donor.", "A learned potential (PET-OMat) gave DFT its first guess. It also pushed the atoms around this vacancy to look for other minima, and the lowest that it reached in that way led DFT to the form that counts. Such a search can miss a still lower one. Also relaxed: the same site from its first guess, 0.24 eV higher (its largest move is B's 0.94 Å, its shortest new contact is Ag–B at 2.26 Å and its highest filled level lies about 0.6 eV above the valence band); the same site from the undistorted crystal, 0.37 eV higher (its largest move is Ag's 1.51 Å and its shortest new contact is Ag–B at 2.37 Å)."]}, "run_times": {"this_property": ["The learned potential PET-OMat, relaxations of a supercell with a vacancy (63 atoms, 1 defect position): 76 s on 16 vCPUs (AMD EPYC).", "r²SCAN relaxation in a fixed cell, 4 runs (6 k-points): from 38 s (63 atoms, 6 steps) to 64 s (63 atoms, 11 steps) on 16 vCPUs (Intel Xeon), summing to 3.2 min.", "r²SCAN single point, 7 runs (63 atoms): from 24 s to 57 s (both of those: 6 k-points, spin-polarised) on 16 vCPUs, summing to 4.8 min.", "r²SCAN single point, 3 runs: from 8 s (8 atoms, 48 k-points) to 45 s (63 atoms, 6 k-points) on 4 vCPUs (Intel Xeon), summing to 65 s.", "Together these used 2.5 vCPU-hours.", "Its runs, timed or not, include those on the perfect crystal, but not any shared ones behind its element's energy."]}}